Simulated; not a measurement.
{"material": "amorphous SiO₂/largely crystalline HfO₂ with an oxide layer of 50% Mg and 50% V, at 3.6×10¹⁴ cations/cm²", "family": "thinner and thicker dipole layers between amorphous silica and largely crystalline hafnia", "design": {"dopant": "V", "codopant": "Mg", "share": 50, "cations": 4}, "added_cations_1e14_per_cm2": {"Mg": 1.81, "V": 1.81}, "method": "Learned potentials made this structure. NEP89 quenched the two films, and PET-MAD relaxed them, and then, with every mass set to 25 u, melted the middle of the stack at 5000 K, held it at 3200 K for 4.5 ps, cooled it to 1400 K in 9 ps and then to 100 K, and relaxed it. r²SCAN at 500 eV (PAW, Γ point, dipole correction) then relaxed it for up to 12 steps, towards 0.12 eV/Å. Atoms tagged 0 stayed where the potentials put them, and those tagged 2 moved as one body. The undoped stacks' and crystalline oxides' values were calculated beforehand in the DFT code, with the same PAW files. A threshold shift is the vacuum step of a blank, which is the same stack with a layer of HfO₂, less this stack's. The blank's layer has as many cations as this one. What HSE06 adds to the blank is taken from a blank with eight. No cell was tested for whether bonds still join the silica to the hafnia.", "check_against_measurements": "At this dose the method failed its check. With La, Al and Y, mean shifts from the blank were 0.165 V off, where predicting no shift gives 0.166, though the three came out in the measured order. From the stack with no layer, which wasn't the check's zero, they were 0.05 V off. The measured values were interpolated or scaled from other doses, and the other elements and quantities are unchecked at this one. Measured with Mg alone, in other stacks: −0.2 V (Ritzenthaler et al., ICICDT 2015) and −0.5 V (Sato et al., VLSI Symposium 2008), both at unknown doses. No measured shift was compared for V.", "limits": "There is no silicon channel, gate metal or fixed charge, and the layer was put at the interface by hand. The potentials have no explicit long-range electrostatics. PET-MAD's energies favour large dipoles more than r²SCAN's do, so it probably exaggerates differences between layers. The slab's free faces can set its gap. The melt's height is fixed by an assumed volume for each oxide, which the added thickness mostly repeats.", "note": "This is one small glass. Its step scatters from glass to glass by 0.6 to 1.2 V, depending on the layer, so only the mean of many is a prediction. A state's shares are as the DFT code divides it among the atoms, and another division would give other shares.", "zero_of_the_shifts": "The blank only adds HfO₂ to HfO₂, which should shift nothing, yet its vacuum step lies 0.21 ± 0.05 V from that of the stack with no layer, for an unknown cause. So the zero of these shifts is unsure by about that much, and those from the blank were mostly more negative than the measured ones. This layer's mean shift is negative from the blank and positive from the stack with no layer, so the calculation doesn't show which way it moves a threshold.", "threshold_shift_of_all_cells_V": {"mean": -0.188, "standard_error": 0.069, "cells": 125, "mean_from_the_stack_with_no_layer": 0.022}, "r2SCAN": {"vacuum_step_hafnia_less_silica_eV": -0.793, "slab_gap_eV": 2.053, "highest_filled_state_shares": {"O": 0.96, "Si": 0.0, "Hf": 0.04, "Mg": 0.0, "V": 0.0}, "lowest_empty_state_shares": {"O": 0.27, "Si": 0.0, "Hf": 0.05, "Mg": 0.0, "V": 0.68}, "threshold_shift_V": -1.126, "largest_force_left_eV_per_angstrom": 0.054, "dopants": {"Mg": {"effective_coordination_number": 3.42, "oxygen_bond_angstrom": 1.979, "share_of_its_oxygens_on_Si": 0.67, "share_of_its_oxygens_on_Hf": 0.67}, "V": {"effective_coordination_number": 3.93, "oxygen_bond_angstrom": 1.721, "share_of_its_oxygens_on_Si": 0.0, "share_of_its_oxygens_on_Hf": 1.0}}, "Si_O_Si_bridges": 43, "oxygens_on_one_Si": 10, "O_O_bonds": 0}, "structure_from_the_learned_potentials": {"cell_angstrom": [10.5, 10.5, 28.0], "elements": "O O O O O O O O Si O Si O O O Si O Si O O Si O Si O O Si Si Si O O O Si O O O Si O Si O O O Si O O O O O O O O Si Si Si Si O Si O O O O Si O O Si O Si O Si O O O Si Si Hf O O Hf Hf O O O O Hf O O O O O Hf O Hf O O O O Hf O O Hf O Hf O Hf O O O O O O Hf O O O O Hf Hf Hf O Hf O O Hf O O O Hf O Hf O O O Hf Hf O O Hf O Hf O O O Hf O Hf O O Mg Mg O V O V O O O O", "tags": "00101010110110110010100000011110010101010110100010100010111100111010101121212222121221211112112121121212221122221211212211212212212211211112121111111111111", "positions_angstrom": [[5.346, 7.885, 5.604], [6.791, 5.822, 6.005], [8.235, 10.175, 10.307], [0.037, 2.566, 6.82], [1.695, 9.006, 16.538], [3.437, 4.273, 8.239], [8.638, 7.654, 10.961], [1.665, 0.792, 5.852], [3.792, 9.287, 11.352], [5.783, 0.51, 10.159], [1.586, 2.216, 6.614], [7.418, 5.361, 10.044], [0.143, 9.307, 10.704], [2.336, 8.826, 7.35], [7.328, 0.838, 9.647], [1.717, 3.355, 10.048], [7.77, 0.373, 6.453], [4.191, 5.452, 5.98], [6.678, 6.406, 12.218], [1.474, 7.513, 7.827], [5.101, 4.336, 14.368], [8.383, 5.905, 6.274], [7.542, 0.557, 8.048], [5.347, 9.317, 7.8], [9.937, 8.491, 6.064], [5.214, 8.133, 8.915], [2.143, 9.734, 5.989], [0.763, 4.466, 12.222], [4.965, 8.996, 12.409], [4.035, 8.617, 9.902], [9.086, 9.192, 11.19], [5.153, 6.782, 8.0], [8.458, 3.424, 8.139], [5.247, 2.058, 12.411], [2.932, 2.97, 9.054], [3.481, 0.41, 11.338], [5.375, 6.476, 6.403], [7.804, 1.426, 13.52], [8.534, 5.994, 7.899], [2.391, 8.612, 11.795], [9.028, 3.075, 6.642], [9.117, 5.889, 13.001], [9.828, 4.5, 9.992], [8.937, 9.77, 6.154], [0.52, 6.921, 11.593], [9.098, 7.178, 5.527], [3.725, 9.862, 5.548], [1.899, 6.135, 7.047], [7.671, 2.237, 10.29], [8.52, 4.809, 9.01], [5.181, 9.278, 14.013], [2.922, 4.879, 6.808], [5.168, 9.394, 6.172], [10.449, 7.977, 7.519], [8.158, 10.4, 13.939], [0.84, 8.941, 5.285], [6.413, 7.853, 9.92], [10.383, 2.248, 11.6], [8.976, 9.622, 12.758], [0.374, 3.621, 10.867], [6.382, 10.398, 5.739], [2.355, 1.893, 8.0], [1.21, 8.099, 10.811], [4.156, 2.53, 9.982], [7.576, 5.562, 13.299], [8.192, 1.866, 5.945], [4.753, 1.434, 11.002], [2.261, 3.598, 6.016], [1.659, 7.417, 9.417], [8.988, 4.465, 5.79], [0.156, 5.882, 12.697], [7.274, 6.814, 10.769], [3.908, 2.365, 22.29], [1.003, 6.169, 14.03], [2.62, 4.118, 22.66], [5.248, 6.062, 15.335], [1.243, 4.117, 21.19], [0.121, 9.368, 20.893], [7.901, 5.861, 20.699], [7.895, 9.362, 20.699], [2.389, 0.794, 16.987], [3.905, 9.365, 22.29], [6.504, 7.506, 19.118], [5.374, 5.866, 20.892], [5.059, 7.616, 22.711], [6.63, 3.98, 18.982], [2.647, 9.366, 20.707], [6.132, 2.714, 14.052], [4.194, 9.216, 18.061], [0.34, 5.86, 18.579], [4.184, 2.567, 18.388], [7.865, 7.614, 22.651], [6.431, 0.722, 18.783], [6.742, 9.675, 14.232], [1.242, 7.618, 21.192], [1.359, 0.653, 14.507], [2.614, 0.616, 22.661], [1.558, 7.283, 15.605], [5.243, 2.03, 15.858], [3.911, 5.865, 22.288], [7.339, 8.836, 16.896], [6.494, 4.117, 21.185], [2.512, 2.838, 13.877], [10.306, 7.618, 22.715], [5.061, 4.116, 22.712], [2.617, 7.618, 22.663], [3.109, 5.942, 15.388], [1.246, 4.124, 19.026], [9.154, 9.365, 22.283], [2.651, 5.869, 20.706], [0.123, 2.368, 20.894], [5.37, 9.368, 20.895], [1.009, 5.836, 16.758], [9.156, 2.367, 22.283], [3.24, 1.482, 15.308], [0.38, 0.22, 16.165], [5.057, 0.617, 22.714], [2.265, 2.411, 18.439], [7.864, 0.618, 22.648], [10.304, 0.617, 22.712], [2.298, 9.402, 18.489], [9.966, 7.887, 15.671], [7.867, 4.119, 22.66], [9.081, 7.031, 18.123], [6.487, 0.618, 21.182], [7.897, 2.375, 20.699], [6.086, 9.289, 18.398], [0.126, 5.869, 20.899], [10.308, 4.115, 22.714], [9.891, 9.618, 17.736], [1.24, 0.617, 21.19], [9.155, 5.865, 22.285], [9.13, 10.461, 15.236], [5.947, 5.768, 17.126], [6.49, 7.617, 21.182], [2.413, 3.234, 16.488], [1.835, 4.329, 15.011], [1.471, 0.621, 19.136], [1.326, 7.618, 18.992], [2.649, 2.364, 20.708], [7.348, 5.768, 18.465], [5.371, 2.368, 20.894], [6.001, 2.433, 17.815], [9.189, 4.589, 17.858], [7.5, 3.939, 13.091], [8.417, 2.487, 11.987], [1.354, 1.581, 12.786], [4.82, 7.963, 14.852], [9.339, 3.325, 16.619], [7.172, 6.084, 14.741], [9.027, 8.405, 16.99], [7.706, 2.908, 16.331], [4.186, 10.487, 14.43], [10.285, 1.971, 17.124], [10.258, 3.861, 15.283]]}, "structure_after_r2SCAN": {"cell_angstrom": [10.5, 10.5, 28.0], "elements": "O O O O O O O O Si O Si O O O Si O Si O O Si O Si O O Si Si Si O O O Si O O O Si O Si O O O Si O O O O O O O O Si Si Si Si O Si O O O O Si O O Si O Si O Si O O O Si Si Hf O O Hf Hf O O O O Hf O O O O O Hf O Hf O O O O Hf O O Hf O Hf O Hf O O O O O O Hf O O O O Hf Hf Hf O Hf O O Hf O O O Hf O Hf O O O Hf Hf O O Hf O Hf O O O Hf O Hf O O Mg Mg O V O V O O O O", "tags": "00101010110110110010100000011110010101010110100010100010111100111010101121212222121221211112112121121212221122221211212211212212212211211112121111111111111", "positions_angstrom": [[5.346, 7.885, 5.604], [6.791, 5.822, 6.005], [8.158, 10.047, 10.284], [0.037, 2.566, 6.82], [1.553, 8.637, 16.561], [3.437, 4.273, 8.239], [8.601, 7.513, 10.931], [1.665, 0.792, 5.852], [3.743, 9.199, 11.316], [5.744, 0.456, 10.103], [1.586, 2.216, 6.614], [7.349, 5.294, 9.991], [0.075, 9.189, 10.675], [2.336, 8.826, 7.35], [7.305, 0.767, 9.645], [1.674, 3.335, 9.992], [7.77, 0.373, 6.453], [4.191, 5.452, 5.98], [6.64, 6.244, 12.213], [1.474, 7.513, 7.827], [5.039, 4.1, 14.317], [8.383, 5.905, 6.274], [7.542, 0.557, 8.048], [5.347, 9.317, 7.8], [9.937, 8.491, 6.064], [5.214, 8.133, 8.915], [2.143, 9.734, 5.989], [0.736, 4.33, 12.195], [4.911, 8.828, 12.348], [3.98, 8.58, 9.846], [9.02, 9.059, 11.154], [5.153, 6.782, 8.0], [8.458, 3.424, 8.139], [5.236, 1.876, 12.411], [2.932, 2.97, 9.054], [3.454, 0.32, 11.305], [5.375, 6.476, 6.403], [7.783, 1.216, 13.531], [8.534, 5.994, 7.899], [2.338, 8.554, 11.765], [9.028, 3.075, 6.642], [9.067, 5.707, 12.969], [9.792, 4.466, 10.021], [8.937, 9.77, 6.154], [0.511, 6.843, 11.685], [9.098, 7.178, 5.527], [3.725, 9.862, 5.548], [1.899, 6.135, 7.047], [7.675, 2.142, 10.312], [8.52, 4.809, 9.01], [5.116, 9.017, 13.965], [2.922, 4.879, 6.808], [5.168, 9.394, 6.172], [10.449, 7.977, 7.519], [8.09, 10.172, 13.93], [0.84, 8.941, 5.285], [6.353, 7.801, 9.974], [10.362, 2.123, 11.55], [8.925, 9.454, 12.725], [0.338, 3.514, 10.836], [6.382, 10.398, 5.739], [2.355, 1.893, 8.0], [1.154, 7.996, 10.821], [4.123, 2.5, 10.012], [7.526, 5.374, 13.29], [8.192, 1.866, 5.945], [4.717, 1.349, 10.979], [2.261, 3.598, 6.016], [1.607, 7.336, 9.419], [8.988, 4.465, 5.79], [0.113, 5.72, 12.698], [7.207, 6.711, 10.774], [3.749, 1.86, 22.271], [0.93, 5.89, 14.069], [2.46, 3.613, 22.641], [5.163, 5.782, 15.317], [1.083, 3.612, 21.171], [-0.039, 8.862, 20.874], [7.741, 5.355, 20.68], [7.735, 8.857, 20.68], [2.298, 0.415, 16.941], [3.745, 8.86, 22.272], [6.35, 7.016, 19.108], [5.214, 5.361, 20.873], [4.899, 7.11, 22.692], [6.49, 3.514, 18.961], [2.487, 8.86, 20.688], [6.096, 2.488, 14.072], [4.064, 8.709, 18.046], [0.202, 5.381, 18.573], [4.049, 2.098, 18.383], [7.705, 7.109, 22.632], [6.251, 0.258, 18.764], [6.669, 9.445, 14.188], [1.082, 7.113, 21.173], [1.23, 0.358, 14.504], [2.454, 0.11, 22.643], [1.442, 6.896, 15.684], [5.124, 1.762, 15.829], [3.751, 5.36, 22.269], [7.193, 8.406, 16.894], [6.334, 3.612, 21.166], [2.423, 2.546, 13.871], [10.146, 7.113, 22.696], [4.901, 3.611, 22.694], [2.457, 7.113, 22.644], [3.029, 5.616, 15.471], [1.085, 3.638, 19.012], [8.994, 8.86, 22.264], [2.491, 5.364, 20.688], [-0.037, 1.863, 20.875], [5.21, 8.862, 20.876], [0.871, 5.381, 16.754], [8.996, 1.861, 22.264], [3.134, 1.166, 15.294], [0.291, -0.158, 16.167], [4.897, 0.112, 22.696], [2.126, 1.948, 18.419], [7.704, 0.113, 22.629], [10.144, 0.111, 22.693], [2.179, 8.91, 18.515], [9.844, 7.491, 15.688], [7.707, 3.614, 22.642], [8.95, 6.593, 18.136], [6.327, 0.112, 21.164], [7.738, 1.869, 20.681], [5.95, 8.813, 18.407], [-0.034, 5.363, 20.88], [10.148, 3.61, 22.695], [9.737, 9.208, 17.722], [1.08, 0.112, 21.171], [8.995, 5.359, 22.267], [9.039, 10.136, 15.237], [5.857, 5.324, 17.081], [6.33, 7.112, 21.163], [2.3, 2.871, 16.492], [1.737, 4.001, 15.044], [1.341, 0.127, 19.097], [1.192, 7.136, 18.971], [2.489, 1.858, 20.689], [7.215, 5.304, 18.449], [5.211, 1.862, 20.875], [5.856, 1.989, 17.803], [9.061, 4.139, 17.845], [7.454, 3.749, 13.112], [8.404, 2.329, 12.022], [1.236, 1.336, 12.791], [4.763, 7.676, 14.762], [9.243, 2.907, 16.588], [7.098, 5.87, 14.734], [8.888, 7.976, 17.004], [7.624, 2.48, 16.276], [4.1, 10.192, 14.415], [10.214, 1.589, 17.146], [10.154, 3.465, 15.255]]}, "run_times": ["melt and quench of 2 cells with the learned potential PET-MAD, 64 runs (155 atoms): 1,816 to 5,618 s each on 4 vCPUs (AMD EPYC, Intel Xeon).", "r²SCAN relaxation, 128 runs (155 atoms): 90 to 798 s each on 16 vCPUs (AMD EPYC, Intel Xeon).", "HSE06 single point, 4 runs (155 atoms): 434 to 780 s each on 16 vCPUs (AMD EPYC)."]}